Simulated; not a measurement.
{"formula": "LaScTeO6", "space_group": "P-31c", "property": "elastic stiffness", "method": {"name": "r²SCAN, from the stresses under strains of about 1% with the atoms relaxed, at 0 K", "program": "dft", "known_error": "In our tests of r²SCAN on semiconductors and insulators without moments, the bulk modulus was typically 6% from the measured one (167 crystals), and the shear modulus 4%, mostly too high (57)."}, "notes": ["The constants are the independent ones, in Voigt's notation, with x along a and y in the plane of a and b.", "The first three moduli are a polycrystal's, as Hill's means of Reuss's and Voigt's bounds, and they give the sound speeds and the Debye temperature. The hydrostatic bulk modulus is a single crystal's, in the limit of zero pressure. The minimum conductivity is Cahill's estimate of what vibrations alone would carry in the same solid fully disordered, at high temperature, and isn't the crystal's.", "An elastically stable crystal can still have unstable vibrations.", "The values leave out spin–orbit coupling.", "The remaining notes are on the crystal's structure and ground state.", "The gap in r²SCAN is typically 20 to 30% too narrow, by our tests."], "structure": {"cell": {"a": 5.348, "c": 10.247}, "sites": [["La", "2b", 0, 0, 0], ["Sc", "2c", "1/3", "2/3", 0.25], ["Te", "2d", "2/3", "1/3", 0.25], ["O", "12i", 0.0249, 0.3809, 0.6437]], "relaxed_in": "r²SCAN", "starting_structure": "a calculated one from the Alexandria database"}, "values": {"bulk_modulus_GPa": 134, "shear_modulus_GPa": 55.9, "young_modulus_GPa": 147, "poisson_ratio": 0.32, "elastically_stable": true, "elastic_constants_GPa": {"C11": 244, "C12": 119, "C13": 91.7, "C33": 157, "C44": 59.8, "C15": 21.2}, "density_g_per_cm3": 5.33, "hydrostatic_bulk_modulus_GPa": 129, "bulk_modulus_bounds_GPa": [129, 139], "shear_modulus_bounds_GPa": [52.5, 59.3], "universal_anisotropy_index": 0.71, "bulk_over_shear_modulus": 2.4, "young_moduli_along_x_y_z_GPa": [154, 154, 110], "linear_compressibilities_along_x_y_z_per_TPa": [1.63, 1.63, 4.48], "longitudinal_sound_speed_km_per_s": 6.25, "transverse_sound_speed_km_per_s": 3.24, "mean_sound_speed_km_per_s": 3.62, "debye_temperature_K": 447, "minimum_lattice_thermal_conductivity_W_per_m_K": 1.2}, "ground_state": {"method": "r²SCAN", "program": "dft", "energy_above_hull_meV_per_atom": 7, "magnetic_order": "none"}, "run_times": {"this_property": ["r²SCAN relaxation in a fixed cell for the elastic constants, 5 runs (18 atoms, 75 k-points): from 8 s (1 step) to 19 s (5 steps) on 16 vCPUs (AMD EPYC), summing to 65 s."]}}